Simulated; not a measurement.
{"formula": "VRh2Cu", "space_group": "Pmmn", "property": "orbital make-up of the electronic states", "method": {"name": "r²SCAN, with Löwdin's projections of the states", "program": "our DFT code", "known_error": "In our tests on 61 crystals, our DFT code and VASP agreed within 0.05 eV on a centre and 1 point on a share nine times in ten, but another choice of orbitals often changes a share by 10 to 60% of itself, and typically moves a centre by 0.1 eV, or by 0.3 for an early metal's d and 0.7 for a metal's p."}, "notes": ["Our DFT code projects the states on free atoms' orbitals, made orthogonal by Löwdin's method, and our own script averages over energy, so counts and shares are approximate.", "A shell's centre is the mean energy of the middle 80% of its filled states, over all its element's atoms, and its marks are the means around their 10% and 90% points. Its count includes its share of the bonds, so a formally empty shell has one too.", "Energies are from the Fermi level, and states are counted down to −12 eV, or −17 for V 3d. A shell may have gaps between its marks, so its centre is a mean and needn't be a level. Weight in a distant band can pull a mark far out, and the centre too.", "Densities of states are of both spins, and are converged to about 5%, except beside narrow peaks and in dips. Those at the Fermi level are averaged over about 0.1 eV, so beside a steep edge they take in its tail.", "The rest of the states lies in shells that aren't named, such as most elements' outer s, or in no orbital, as between the atoms. Most metals' empty p shells aren't projected on, so their neighbours' counts and shares take in part of that weight."], "values": {"filled_shells": {"V 3d": {"electrons_per_atom": 3.8, "centre_eV": -2.62, "lower_mark_eV": -5.1, "upper_mark_eV": -0.6}, "Rh 4d": {"electrons_per_atom": 8.3, "centre_eV": -3.21, "lower_mark_eV": -5.2, "upper_mark_eV": -1.1}, "Cu 3d": {"electrons_per_atom": 9.7, "centre_eV": -3.03, "lower_mark_eV": -4.7, "upper_mark_eV": -1.5}}, "states_at_the_fermi_level_per_eV_per_atom": 0.52, "mean_states_per_eV_per_atom_in_ranges_from_the_fermi_level": {"−1.5 to 0 eV": 0.87, "−0.3 to 0 eV": 0.3, "0 to 0.3 eV": 0.68, "0 to 1.5 eV": 1.28}, "shares_at_the_fermi_level_percent": {"Rh 4d": 45, "V 3d": 41, "Cu 3d": 5, "the rest": 9}, "states_at_the_fermi_level_per_eV_per_atom_of_its_element": {"V 3d": 0.86, "Rh 4d": 0.47, "Cu 3d": 0.1}}, "structure": {"origin_choice": 2, "cell": {"a": 4.221, "b": 5.64, "c": 4.346}, "sites": [["V", "2a", 0.25, 0.25, 0.1991], ["Rh", "4e", 0.25, 0.0013, 0.7074], ["Cu", "2b", 0.25, 0.75, 0.1988]], "relaxed_in": "r²SCAN", "starting_structure": "a calculated one from the Alexandria database"}, "ground_state": {"method": "r²SCAN", "program": "our DFT code", "energy_above_hull_meV_per_atom": 0, "magnetic_order": "none"}, "notes_on_the_results": {"notes": ["Within 1.5 eV of the Fermi level the density of states, per eV and atom and averaged over about 0.1 eV, is highest (1.94) at +0.80 eV. It stays above half of that from +0.63 to +1.48 eV. Within 1.5 eV of the Fermi level it is lowest (0.26) at −0.20 eV."]}, "run_times": {"this_property": ["Our DFT code, r²SCAN single point with density of states (8 atoms, 504 k-points, 2,880-point k-mesh for the density of states): 24 s on 16 vCPUs (AMD EPYC)."]}}